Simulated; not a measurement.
{"title": "Diffusion of Hf through Ta, by vacancies", "series": ["Guests in Ta, on the host's site", "Hf in elemental metals, on the host's site"], "method": "Plane-wave PAW DFT in our DFT code, in a neutral periodic cell of the ideal crystal, of fixed size, at 0 K, with no zero-point energy or spin–orbit coupling. The learned potential PET-OMat-S 1.0 proposed starting structures, and gives none of the values. r²SCAN relaxed them with quicker settings: a 2×2×2 k-mesh, a smearing of 0.2 eV, coarser grids, larger cores for a host's late metals, and plane waves that fade out around 390 eV. r²SCAN's energies are single points at those structures, on a 5×5×5 mesh (interpolated from a coarser one) with that cutoff at 390 eV and a search for lower electronic and magnetic states, and are extrapolated from a smearing of 0.1 eV to none. PBEsol, RPBE and optB86b-vdW gave single points on the coarse mesh, with spin only where r²SCAN has moments and with those structures stretched to each one's own lattice, and take r²SCAN's correction for the mesh. Tantalum has 13 valence electrons.", "search": "The potential found 3 forms and tried 20 paths between them. r²SCAN then made 4 relaxations, screened the saddles that could matter by single points, and made 2 climbing-image elastic bands, from bent starts. No saddle's vibrations were calculated. The search allows one vacancy, within 5.2 Å of the guest, and at most one host atom on a wrong site, so it leaves out clusters of vacancies. This is diffusion through the perfect lattice, while in a real film grain boundaries are often much faster.", "definitions": "The migration barrier is the highest saddle of the lowest path found on which the guest can travel without end, over the defect's lowest form. The pair has to travel as a whole, so the vacancy must also get round the guest, or leave it and come back. A binding energy is positive where the two attract. The activation energies are the highest saddle over the lone guest on its site, with and without the cost of making the vacancy, and hold at low temperature while few guests are paired. But where a vacancy costs less than the binding energy, most guests on these sites are paired in equilibrium, so the one with equilibrium vacancies counts from the pair, and equals the migration barrier. Clusters aren't allowed for. A guest that prefers another sort of site has to pay that difference too. A removed host atom joins the host. A relaxation volume is by how much the defect would swell a free crystal, and directions are on the conventional cell's three axes.", "known_errors": "Against measurements, the main method's activation energies were 7% off on average (0.23 eV, and at worst 32% too low, for Pt in Pt) for self-diffusion in 9 metals, and 6% off on average (0.22 eV, and at worst 17% too high, for Al in Zr) for 14 solutes in Ni, W, Ti and Zr. Differences between guests in one host were off by 0.28 eV, which is 74% of their mean size, and 10 of the 11 over 0.3 eV had the right sign. That misses our mark for the differences. The barrier wasn't checked apart from the other terms. In tests, a final mesh 1.6 times as dense moved 9 barriers by 0.01 eV on average (0.4% of their size, and 0.03 eV at most), and 21 vacancies' formation energies by 0.03 eV on average (1.4% of their size, and 0.13 eV at most). Cells of twice the size moved 14 barriers by 0.09 eV on average (3.0% of their size, and 0.39 eV at most), and 12 vacancies' formation energies by 0.07 eV on average (2.3% of their size, and 0.29 eV at most). VASP in our DFT code's place moved 7 barriers by 0.01 eV on average (0.3% of their size, and 0.02 eV at most), and 4 vacancies' formation energies by 0.01 eV on average (0.3% of their size, and 0.02 eV at most). The search can miss a lower path or form. Of 53 routes that a test searched again, twice as hard and with other potentials, 4 ended with a saddle or a resting form over 0.1 eV lower, and 2 with one that much higher, by up to 23% of the barrier. Binding energies are less sure in proportion. The denser mesh moved 7 of them by 0.03 eV on average (9% of their size, and 0.06 eV at most), and the larger cells moved 10 by 0.04 eV (10%, and 0.14 eV at most).", "host": {"name": "Ta", "structure": "body-centred cubic", "space_group": "Im-3m (229)", "r²SCAN lattice constants, Å": [3.305, 3.305, 3.305], "r²SCAN bulk modulus, GPa": 201, "supercell": "108 sites, at least 14.02 Å from their images"}, "values": {"migration barrier, eV": {"r²SCAN": 0.79, "PBEsol": 0.83, "RPBE": 0.73, "optB86b-vdW": 0.81}, "vacancy's formation energy, eV": {"r²SCAN": 3.17, "PBEsol": 3.27, "RPBE": 2.95, "optB86b-vdW": 3.19}, "activation energy with equilibrium vacancies, eV": {"r²SCAN": 3.53, "PBEsol": 3.69, "RPBE": 3.27, "optB86b-vdW": 3.6}, "binding energy of the lowest pair, eV": {"r²SCAN": 0.43, "PBEsol": 0.42, "RPBE": 0.4, "optB86b-vdW": 0.4}, "activation energy at a fixed concentration of vacancies, eV": {"r²SCAN": 0.36, "PBEsol": 0.41, "RPBE": 0.32, "optB86b-vdW": 0.41}, "r²SCAN binding energy of a pair 4.67 Å apart, partly with the quicker settings, eV": 0.11, "the path's highest hop that moves the guest": {"in which": "the guest moves 2.1 Å", "its top over the lowest pair, eV": {"r²SCAN": 0.56, "PBEsol": 0.51, "RPBE": 0.49, "optB86b-vdW": 0.51}}, "directions": "That barrier is for travel in all three dimensions.", "agreement": "r²SCAN, PBEsol, RPBE and optB86b-vdW put the migration barrier from 0.73 to 0.83 eV, a spread of 13% of r²SCAN's value."}, "rates": {"about": "Each is log₁₀ of a rate in s⁻¹, as ν exp(−E/kT) with that functional's energy. ν is 1.9 THz, the frequency in a sine-shaped well of the limiting hop's r²SCAN height, length and mass. That leaves out the entropy and the number of equivalent hops, which can add two or more decades, and an error of 0.1 eV is 0.75 decades at 400 °C.", "one pair's passages over the highest saddle": {"100 °C": {"r²SCAN": 1.6, "PBEsol": 1.1, "RPBE": 2.5, "optB86b-vdW": 1.3}, "400 °C": {"r²SCAN": 6.4, "PBEsol": 6.1, "RPBE": 6.8, "optB86b-vdW": 6.2}, "800 °C": {"r²SCAN": 8.6, "PBEsol": 8.4, "RPBE": 8.9, "optB86b-vdW": 8.5}}, "one guest atom's, with equilibrium vacancies": {"100 °C": {"r²SCAN": -35.4, "PBEsol": -37.5, "RPBE": -31.9, "optB86b-vdW": -36.3}, "400 °C": {"r²SCAN": -14.1, "PBEsol": -15.3, "RPBE": -12.2, "optB86b-vdW": -14.7}, "800 °C": {"r²SCAN": -4.3, "PBEsol": -5.0, "RPBE": -3.1, "optB86b-vdW": -4.6}}}, "the lowest form, in r²SCAN": {"form": "The guest is on a site of Ta, 0.38 Å from its centre. Empty site: Ta (2.5 Å from the guest).", "guest's nearest atoms' distances, Å": {"Ta": [2.87, 2.88, 2.88, 3.0, 3.0, 3.0, 3.06, 3.07, 3.07, 3.2, 3.54, 3.54, 3.54]}, "guest's Bader charge, e": 0.89, "guest's Bader volume, Å³": 16.7, "guest's moment, μB": 0.0, "relaxation volume, Å³": -4.3, "atoms around the guest (x y z from it, Å)": "Ta -2.00 1.46 -1.46; Ta 1.46 -2.01 -1.46; Ta 1.46 1.46 2.01; Ta -1.86 1.46 1.86; Ta -1.85 -1.86 -1.46; Ta 1.46 -1.86 1.86; Ta 3.05 -0.16 0.16; Ta -0.16 3.06 0.16; Ta -0.16 -0.16 -3.06; Ta -1.85 -1.85 1.85"}, "the highest saddle, in r²SCAN": {"on a hop in which": "an atom of Ta moves 2.48 Å", "that atom's nearest atoms' distances, Å": {"Ta": [2.77, 2.78, 2.8, 2.8, 2.81, 2.83, 3.35, 3.37, 3.47, 3.49, 3.5], "Hf": [3.26]}, "guest's nearest atoms' distances, Å": {"Ta": [2.88, 2.89, 2.9, 2.99, 3.01, 3.01, 3.09, 3.13, 3.15, 3.16, 3.26, 3.5, 3.51, 3.51]}, "guest's Bader charge, e": 0.98, "guest's Bader volume, Å³": 15.9, "guest's moment, μB": 0.0, "relaxation volume, Å³": -4.0, "atoms around the guest (x y z from it, Å)": "Ta -1.96 -1.50 1.48; Ta 1.49 1.98 1.49; Ta 1.52 -1.53 -1.94; Ta -1.84 1.83 1.48; Ta 1.46 1.84 -1.87; Ta -1.84 -1.47 -1.87; Ta -0.15 0.14 3.08; Ta 3.11 0.25 -0.18; Ta -0.25 -3.13 -0.19; Ta -1.83 1.82 -1.82; Ta 2.24 -2.26 0.69"}, "path": {"about": "Energies here are r²SCAN's with the quicker settings, over form A, which is the lowest with the final ones. These hops can be repeated without end, and each round advances the guest by 0.95 Å along [1 1 1] on average.", "forms": {"A": {"energy, eV": 0.0, "form": "The guest is on a site of Ta, 0.38 Å from its centre. Empty site: Ta (2.5 Å from the guest)."}, "B": {"energy, eV": 0.31, "form": "The guest is on a site of Ta, 0.06 Å from its centre. Empty site: Ta (4.6 Å from the guest)."}}, "hops": [{"from": "A", "to": "B", "in which": "an atom of Ta moves 2.48 Å", "top, eV": 0.8}, {"from": "B", "to": "A", "in which": "an atom of Ta moves 2.48 Å", "top, eV": 0.8}, {"from": "A", "to": "A", "in which": "the guest moves 2.1 Å", "top, eV": 0.57}]}, "run_times": ["r²SCAN relaxation of the perfect supercell, in our DFT code (108 atoms): 93 s on 16 vCPUs (AMD EPYC).", "r²SCAN single points at the full cutoff, on the fine mesh with a search for lower electronic states, and on the coarse mesh, in our DFT code, 2 runs (107 to 108 atoms): 811 to 995 s each on 16 vCPUs (AMD EPYC).", "single points in PBEsol, RPBE, optB86b-vdW, in our DFT code, 2 runs (107 to 108 atoms): 147 to 170 s each on 8 vCPUs (AMD EPYC).", "relaxations of a reference crystal or molecule in each functional, in our DFT code, 4 runs (1 to 2 atoms): 5 to 14 s each on 8 vCPUs (AMD EPYC).", "a search for forms and paths with the learned potential PET-OMat-S 1.0, which only proposes structures (107 atoms): 168 s on 8 vCPUs (AMD EPYC).", "a stretch of the search for the lowest path, which is many r²SCAN relaxations and elastic bands, in our DFT code (107 atoms): 52 s on one H100.", "r²SCAN single points at the full cutoff, on the fine mesh with a search for lower electronic states, and on the coarse mesh, in our DFT code, 4 runs (107 to 108 atoms): 36 to 42 s each on one H100.", "single points in PBEsol, RPBE, optB86b-vdW, in our DFT code, 2 runs (107 to 108 atoms): 20 to 26 s each on one H100.", "a search for single sites' forms with the learned potential PET-OMat-S 1.0, which only proposes structures, 2 runs (107 to 108 atoms): 68 to 107 s each on 4 vCPUs (AMD EPYC).", "r²SCAN relaxations of one site, in our DFT code, 2 runs (107 to 108 atoms): 90 to 169 s each on 8 vCPUs (AMD EPYC, Intel Xeon 6975P-C)."]}